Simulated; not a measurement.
{"material": "amorphous Hf₀.₈Al₀.₂O₁.₉ on GaN", "family": "amorphous insulators on GaN and silicon carbide", "design": {"channel": "GaN", "host": "Hf", "guest": "Al", "share": 0.2, "nitrogen": 0}, "what": "one cell of amorphous Hf₀.₈Al₀.₂O₁.₉", "formula": "Al8Hf32O76", "method": "Quenched from the melt with the learned potential PET-MAD, which also gave the vibrations, and relaxed with its cell in r²SCAN (our DFT code). The gap with vibrations is from one snapshot, so its difference from the gap at rest is noisy. A gap is at Γ. It passes over one filled level for every 20 anions, and up to as many empty ones that are spread over fewer than ten atoms. The optical permittivity is from r²SCAN in VASP.", "check_against_measurements": {"summary": "Barriers for holes were compared with 18 photoemission values from three groups, mostly of simple oxides on GaN. A change of insulator within one group's values was 0.63 eV off, against 1.03 eV for predicting no change, but among the metal oxides alone it was hardly better than predicting no change. Barriers for electrons failed the same check (1.6 eV off, no better than no change), and oxynitrides, the interface's own dipole and the other properties are unchecked.", "properties": {"barrier for holes": {"bar": "missed, with an error in a change of 0.63 eV, where 0.5 was allowed and predicting no change gives 1.03", "least_change_taken_as_resolved": "0.65 eV"}}, "failed": {"barrier for electrons": "an error in a change of 1.63 eV, against a bar of 0.50 and 1.60 for predicting no change"}}, "known_limit": "Against 12 measured cases on GaN and SiC, ten of this method's conduction edges were within about 0.8 eV, as often high as low. MgO's was about 3 eV too low, and that of an oxide of Al and Ti 1.5 eV too high. So a change in the barrier for electrons between insulators was no better than predicting none.", "caveats": ["By our own rule, a cell is partly crystallised if its cations' strongest Bragg peak is over half a perfect crystal's. Glassy ones have 0.15 to 0.4 of it, and some lie between.", "The hybrid's gaps of these glasses can miss those of real films by about 2 eV either way. Silica's is 9.9 eV against a measured 8.9 (Afanas'ev and Stesmans, 2000), and MgO's barriers on GaN are 2.3 eV for holes and 0.1 for electrons, against a measured 1.2 and 2.8 (Supardan and colleagues, 2019)."], "quench_ps": 13.8, "partly_crystallised": false, "density_g_cm3": 7.94, "optical_permittivity_zz": 3.74, "gap_ev": {"r2scan": 4.674, "hse06": 5.77, "dielectric_dependent_pbe0": 6.694, "dielectric_dependent_pbe0_with_vibrations": 6.729}, "cations": {"Al": {"anions_around": 4.5, "median_bond_angstrom": 1.79}, "Hf": {"anions_around": 6.344, "median_bond_angstrom": 2.113}}, "largest_force_left_ev_angstrom": 0.043, "structure_from_learned_potential": {"lattice_angstrom": [[11.472, 0.0, 0.0], [0.0, 11.472, 0.0], [0.0, 0.0, 11.472]], "sites_fractional": [["O", 0.1524, 0.9113, 0.6836], ["Hf", 0.1112, 0.095, 0.6724], ["O", 0.2647, 0.0584, 0.57], ["Hf", 0.9677, 0.1857, 0.0959], ["Hf", 0.9309, 0.8458, 0.0821], ["O", 0.7151, 0.4523, 0.353], ["O", 0.8218, 0.673, 0.4331], ["Hf", 0.8098, 0.3917, 0.9242], ["Al", 0.4338, 0.386, 0.552], ["O", 0.7011, 0.074, 0.8664], ["O", 0.3121, 0.2937, 0.9945], ["O", 0.2803, 0.4137, 0.7979], ["O", 0.4842, 0.4466, 0.9424], ["O", 0.3033, 0.6379, 0.8934], ["Hf", 0.3499, 0.2351, 0.8132], ["O", 0.507, 0.8916, 0.0012], ["O", 0.9656, 0.693, 0.0056], ["Hf", 0.6789, 0.0753, 0.2516], ["O", 0.1386, 0.5411, 0.0162], ["O", 0.0862, 0.6981, 0.7918], ["O", 0.0635, 0.6642, 0.4664], ["Hf", 0.7107, 0.4474, 0.6379], ["O", 0.9464, 0.2235, 0.2617], ["Hf", 0.2509, 0.5331, 0.6683], ["O", 0.3454, 0.0602, 0.0923], ["O", 0.7999, 0.3227, 0.7361], ["Hf", 0.9885, 0.3399, 0.6089], ["Al", 0.713, 0.149, 0.0039], ["O", 0.8578, 0.4561, 0.5406], ["Hf", 0.5616, 0.3691, 0.3322], ["O", 0.8062, 0.1031, 0.1242], ["Al", 0.5441, 0.3761, 0.0689], ["Hf", 0.4162, 0.1219, 0.4896], ["O", 0.013, 0.991, 0.0293], ["O", 0.4706, 0.2932, 0.1811], ["Hf", 0.9731, 0.5276, 0.093], ["O", 0.8758, 0.2245, 0.5146], ["O", 0.5942, 0.3716, 0.5437], ["O", 0.0724, 0.4913, 0.6704], ["O", 0.456, 0.7665, 0.5349], ["Hf", 0.9479, 0.559, 0.3997], ["O", 0.5057, 0.6674, 0.7811], ["Hf", 0.4184, 0.7793, 0.8941], ["O", 0.0279, 0.6189, 0.2451], ["Hf", 0.8653, 0.0379, 0.5248], ["O", 0.4641, 0.5039, 0.3884], ["Hf", 0.7898, 0.8157, 0.3382], ["Hf", 0.2986, 0.4718, 0.9722], ["O", 0.8878, 0.4652, 0.2493], ["O", 0.2215, 0.3623, 0.2432], ["O", 0.1752, 0.9395, 0.253], ["O", 0.1415, 0.1493, 0.1154], ["Hf", 0.7644, 0.7561, 0.6036], ["Hf", 0.196, 0.3283, 0.4102], ["O", 0.5342, 0.0545, 0.364], ["O", 0.6855, 0.492, 0.8182], ["O", 0.7653, 0.852, 0.0407], ["O", 0.9654, 0.3557, 0.0513], ["O", 0.1313, 0.2465, 0.5614], ["Hf", 0.0635, 0.7777, 0.6101], ["O", 0.1538, 0.8508, 0.4657], ["O", 0.6687, 0.838, 0.4709], ["O", 0.0036, 0.2291, 0.7417], ["O", 0.426, 0.2876, 0.4258], ["O", 0.9426, 0.8411, 0.2563], ["O", 0.3609, 0.5333, 0.1183], ["O", 0.2626, 0.1631, 0.3496], ["O", 0.1219, 0.7986, 0.1113], ["O", 0.0311, 0.3951, 0.4256], ["Hf", 0.5156, 0.8711, 0.3895], ["Hf", 0.1206, 0.7613, 0.3042], ["Hf", 0.4055, 0.604, 0.2631], ["O", 0.5901, 0.4771, 0.1781], ["O", 0.468, 0.1093, 0.8686], ["O", 0.4923, 0.7553, 0.252], ["O", 0.2653, 0.6789, 0.3128], ["O", 0.7318, 0.6846, 0.2168], ["O", 0.6547, 0.6151, 0.6051], ["Al", 0.5659, 0.564, 0.8808], ["Hf", 0.3223, 0.8767, 0.607], ["Hf", 0.1475, 0.7096, 0.9557], ["Hf", 0.1802, 0.0159, 0.4075], ["O", 0.649, 0.8966, 0.2492], ["O", 0.906, 0.6762, 0.672], ["O", 0.6932, 0.236, 0.3209], ["O", 0.6651, 0.3015, 0.0072], ["O", 0.9334, 0.4972, 0.8708], ["O", 0.6785, 0.8491, 0.7205], ["O", 0.4205, 0.8843, 0.7567], ["O", 0.2718, 0.4356, 0.5231], ["O", 0.4972, 0.0174, 0.5981], ["O", 0.8557, 0.2089, 0.9382], ["O", 0.801, 0.0068, 0.3657], ["Hf", 0.2982, 0.2312, 0.1615], ["Al", 0.5059, 0.6524, 0.6273], ["Al", 0.7373, 0.5253, 0.2096], ["Hf", 0.8474, 0.316, 0.3628], ["O", 0.9017, 0.8601, 0.5368], ["O", 0.5926, 0.0921, 0.0912], ["O", 0.7272, 0.0778, 0.6419], ["O", 0.4299, 0.5196, 0.6351], ["O", 0.9427, 0.0274, 0.6986], ["O", 0.2196, 0.1348, 0.8018], ["O", 0.7922, 0.5126, 0.0582], ["Hf", 0.5944, 0.9964, 0.7405], ["Al", 0.4735, 0.0428, 0.0101], ["O", 0.3574, 0.9416, 0.4291], ["O", 0.2614, 0.856, 0.9544], ["Al", 0.9865, 0.5845, 0.7641], ["Hf", 0.1868, 0.9712, 0.0807], ["Hf", 0.6236, 0.7842, 0.1055], ["Hf", 0.8379, 0.1495, 0.769], ["O", 0.5524, 0.6723, 0.9917], ["O", 0.0367, 0.0557, 0.4903], ["O", 0.2468, 0.7071, 0.6311], ["O", 0.4057, 0.2544, 0.6455]]}, "structure_after_r2scan": {"lattice_angstrom": [[11.641, 0.267, 0.016], [0.267, 11.565, 0.084], [0.016, 0.084, 11.104]], "sites_fractional": [["O", 0.1453, 0.9046, 0.6894], ["Hf", 0.1128, 0.0877, 0.6792], ["O", 0.2642, 0.0497, 0.5754], ["Hf", 0.9684, 0.1855, 0.0981], ["Hf", 0.933, 0.8539, 0.0725], ["O", 0.7067, 0.4513, 0.3588], ["O", 0.8285, 0.6738, 0.4353], ["Hf", 0.8101, 0.3929, 0.9266], ["Al", 0.428, 0.387, 0.5563], ["O", 0.7061, 0.0846, 0.865], ["O", 0.3205, 0.2912, 0.9954], ["O", 0.2773, 0.4083, 0.8], ["O", 0.4842, 0.4488, 0.9415], ["O", 0.3065, 0.6333, 0.8896], ["Hf", 0.3415, 0.2287, 0.8159], ["O", 0.5108, 0.8929, 0.9907], ["O", 0.9693, 0.6997, 0.996], ["Hf", 0.6759, 0.0787, 0.2551], ["O", 0.139, 0.54, 0.0151], ["O", 0.0957, 0.6802, 0.7831], ["O", 0.0653, 0.6685, 0.4646], ["Hf", 0.7089, 0.4478, 0.6313], ["O", 0.9428, 0.2239, 0.2669], ["Hf", 0.2447, 0.5366, 0.6749], ["O", 0.3474, 0.0551, 0.0897], ["O", 0.8094, 0.3313, 0.7359], ["Hf", 0.9932, 0.3372, 0.6119], ["Al", 0.7158, 0.1536, 0.0063], ["O", 0.8578, 0.451, 0.5329], ["Hf", 0.5584, 0.3673, 0.3369], ["O", 0.8068, 0.1035, 0.1288], ["Al", 0.5445, 0.3782, 0.0715], ["Hf", 0.4111, 0.1219, 0.4931], ["O", 0.0143, 0.9998, 0.0248], ["O", 0.4724, 0.2944, 0.1835], ["Hf", 0.9692, 0.5292, 0.0865], ["O", 0.879, 0.2238, 0.5225], ["O", 0.5881, 0.3684, 0.5509], ["O", 0.0689, 0.4848, 0.6716], ["O", 0.4556, 0.7621, 0.5258], ["Hf", 0.9567, 0.5589, 0.3994], ["O", 0.5071, 0.6687, 0.7772], ["Hf", 0.4171, 0.7799, 0.891], ["O", 0.0309, 0.6172, 0.2402], ["Hf", 0.8709, 0.0372, 0.5232], ["O", 0.4602, 0.505, 0.3957], ["Hf", 0.7885, 0.8145, 0.3346], ["Hf", 0.3011, 0.4703, 0.976], ["O", 0.8834, 0.4714, 0.2552], ["O", 0.2202, 0.3577, 0.2388], ["O", 0.1721, 0.9405, 0.2479], ["O", 0.1444, 0.1516, 0.1136], ["Hf", 0.7614, 0.7536, 0.6076], ["Hf", 0.2022, 0.3283, 0.4137], ["O", 0.5272, 0.06, 0.3582], ["O", 0.6844, 0.4921, 0.8167], ["O", 0.7681, 0.8512, 0.0403], ["O", 0.9622, 0.3557, 0.055], ["O", 0.1364, 0.2409, 0.5639], ["Hf", 0.0588, 0.779, 0.6102], ["O", 0.1538, 0.8525, 0.4643], ["O", 0.6682, 0.8361, 0.4708], ["O", 0.0068, 0.2239, 0.7482], ["O", 0.4193, 0.29, 0.4259], ["O", 0.9396, 0.8397, 0.2513], ["O", 0.3602, 0.5337, 0.1244], ["O", 0.2672, 0.1608, 0.3516], ["O", 0.1174, 0.8028, 0.1058], ["O", 0.0387, 0.3957, 0.4272], ["Hf", 0.5166, 0.8765, 0.3866], ["Hf", 0.1189, 0.7617, 0.3004], ["Hf", 0.4134, 0.6111, 0.2633], ["O", 0.5863, 0.4798, 0.1812], ["O", 0.4712, 0.1064, 0.8609], ["O", 0.4935, 0.762, 0.2471], ["O", 0.2678, 0.6856, 0.3037], ["O", 0.7265, 0.6843, 0.2205], ["O", 0.6535, 0.6152, 0.5999], ["Al", 0.5641, 0.5641, 0.8818], ["Hf", 0.3136, 0.8642, 0.599], ["Hf", 0.1505, 0.7063, 0.954], ["Hf", 0.1822, 0.0165, 0.4041], ["O", 0.6466, 0.9012, 0.2452], ["O", 0.9047, 0.676, 0.6781], ["O", 0.6941, 0.2362, 0.3294], ["O", 0.67, 0.3065, 0.0132], ["O", 0.9334, 0.5008, 0.8823], ["O", 0.6811, 0.8528, 0.7276], ["O", 0.4057, 0.8793, 0.7486], ["O", 0.2685, 0.4377, 0.528], ["O", 0.5096, 0.0189, 0.5918], ["O", 0.8567, 0.211, 0.9401], ["O", 0.7976, 0.0018, 0.3665], ["Hf", 0.3017, 0.2243, 0.1645], ["Al", 0.5021, 0.6456, 0.6207], ["Al", 0.7319, 0.5276, 0.2142], ["Hf", 0.8423, 0.3204, 0.3692], ["O", 0.8991, 0.8595, 0.5422], ["O", 0.5933, 0.0954, 0.087], ["O", 0.7315, 0.0826, 0.638], ["O", 0.4244, 0.5191, 0.6419], ["O", 0.9441, 0.0279, 0.7028], ["O", 0.2187, 0.1257, 0.8141], ["O", 0.7876, 0.5167, 0.0593], ["Hf", 0.6048, 0.0061, 0.7379], ["Al", 0.4774, 0.0422, 0.008], ["O", 0.3562, 0.942, 0.4236], ["O", 0.2615, 0.85, 0.9538], ["Al", 0.9866, 0.5803, 0.7678], ["Hf", 0.1871, 0.9744, 0.0724], ["Hf", 0.6253, 0.787, 0.1007], ["Hf", 0.8402, 0.1553, 0.7657], ["O", 0.5521, 0.671, 0.9958], ["O", 0.0389, 0.055, 0.4899], ["O", 0.2476, 0.7044, 0.6229], ["O", 0.3999, 0.2504, 0.6453]]}, "run_times": ["r²SCAN and HSE06 on the channel's crystal in our DFT code (4 atoms): 11 s on 16 vCPUs (Intel Xeon).", "melt, quench and vibrations of the glass with PET-MAD, 6 runs (116 atoms): 1,861 to 2,797 s each on 4 vCPUs (AMD EPYC).", "r²SCAN relaxation of the glass in our DFT code, 6 runs (116 atoms): 190 to 754 s each on 16 vCPUs (AMD EPYC, Intel Xeon).", "levels of the glass in our DFT code, once with HSE06 and twice with dielectric-dependent PBE0, 6 runs (116 atoms): 586 to 992 s each on 16 vCPUs (AMD EPYC, Intel Xeon).", "melt and quench of the insulator on the channel with PET-MAD, 10 runs (293 atoms): 662 to 1,706 s each on 16 vCPUs (AMD EPYC, Intel Xeon).", "r²SCAN relaxation of the stack in our DFT code, 10 runs (383 atoms): 480 to 2,943 s each on 16 vCPUs (AMD EPYC, Intel Xeon)."]}